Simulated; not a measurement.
{"formula": "Ba3CaZn2", "space_group": "P4mm", "property": "Bader charges", "method": {"name": "r²SCAN, with Bader's analysis of the density", "program": "our DFT code", "known_error": "In our tests on over 100 crystals, our DFT code's and VASP's mean charges of an element differed by 0.01 e in the median, and by about 0.3 e at most, in perchlorates, where our DFT code's match a calculation with all the electrons."}, "notes": ["Sites are numbered by element in the order of the structure's list, and are given only where an element's atoms differ by 0.05 e or more.", "A Bader charge is not an oxidation state: in a salt it's usually smaller, and in an alloy it also counts how the atoms share the space.", "Our own script averages the atoms' charges, and gives any maximum of the density on a bond between two like atoms of a non-metal or metalloid to those atoms.", "Electrons between the atoms, as in an electride, count as an atom's unless the density has a maximum there."], "caution": "The crystal's structure or ground state is in some doubt; see the notes after the results.", "values": {"mean_charges_e": {"Ba": 0.76, "Ca": 0.9, "Zn": -1.59}, "charges_of_unlike_sites_e": {"Ba1": 0.85, "Ba2": 0.72, "Ba3": 0.71, "Zn1": -1.76, "Zn2": -1.43}, "mean_basin_volumes_Å3": {"Ba": 41.1, "Ca": 27.9, "Zn": 44.9}}, "structure": {"cell": {"a": 4.046, "c": 14.718}, "sites": [["Ba", "1a", 0, 0, 0], ["Ba", "1a", 0, 0, 0.2636], ["Ba", "1b", 0.5, 0.5, 0.5285], ["Ca", "1b", 0.5, 0.5, 0.7743], ["Zn", "1a", 0, 0, 0.6709], ["Zn", "1b", 0.5, 0.5, 0.1316]], "relaxed_in": "r²SCAN", "starting_structure": "a calculated one from the Open Quantum Materials Database"}, "ground_state": {"method": "r²SCAN", "program": "our DFT code", "energy_above_hull_meV_per_atom": 25, "magnetic_order": "ferromagnetic", "kind_of_order_is_decided_in_this_method": false}, "notes_on_the_results": {"notes": ["The remaining notes are on the crystal's structure and ground state.", "The magnetic order is undecided, since a rougher run with opposed spins, which are slight within the atomic spheres, ended near or below parallel spins and wasn't followed up. DFT often gives a metal weak moments that the real one lacks, so this one's may not be real."]}, "run_times": {"this_property": ["Our DFT code, r²SCAN single point with Bader charges, 2 runs (6 atoms, 392 k-points, spin-polarised): 1.8 to 6.6 min each on 4 vCPUs (AMD EPYC)."]}}